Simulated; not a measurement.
{"formula": "Mn6AlGe", "space_group": "P4/mmm", "property": "orbital make-up of the electronic states", "method": {"name": "r²SCAN, with Löwdin's projections of the states", "program": "our DFT code", "known_error": "In our tests on 61 crystals, our DFT code and VASP agreed within 0.05 eV on a centre and 1 point on a share nine times in ten, but another choice of orbitals often changes a share by 10 to 60% of itself, and typically moves a centre by 0.1 eV, or by 0.3 for an early metal's d and 0.7 for a metal's p."}, "notes": ["Our DFT code projects the states on free atoms' orbitals, made orthogonal by Löwdin's method, and our own script averages over energy, so counts and shares are approximate.", "A shell's centre is the mean energy of the middle 80% of its filled states, over all its element's atoms, and its marks are the means around their 10% and 90% points. Its count includes its share of the bonds, so a formally empty shell has one too.", "Energies are from the Fermi level, and states are counted down to −12 eV, or −17 for Al 3p, Ge 4s and Ge 4p. A shell may have gaps between its marks, so its centre is a mean and needn't be a level. Weight in a distant band can pull a mark far out, and the centre too.", "Densities of states are of both spins, and are converged to about 5%, except beside narrow peaks and in dips. Those at the Fermi level are averaged over about 0.1 eV, so beside a steep edge they take in its tail.", "The rest of the states lies in shells that aren't named, such as most elements' outer s, or in no orbital, as between the atoms. Most metals' empty p shells aren't projected on, so their neighbours' counts and shares take in part of that weight.", "The remaining notes are on the crystal's structure and ground state.", "r²SCAN can give a metal moments that are too large, or that the real one lacks, and can choose the wrong order.", "r²SCAN's large moments on Mn made several metals' volumes over 5% too large in our tests."], "caution": "The crystal's structure or ground state is in some doubt; see the notes after the results.", "values": {"filled_shells": {"Mn 3d": {"electrons_per_atom": 5.8, "centre_eV": -2.74, "lower_mark_eV": -4.5, "upper_mark_eV": -0.9}, "Al 3p": {"electrons_per_atom": 2.8, "centre_eV": -3.41, "lower_mark_eV": -6.2, "upper_mark_eV": -0.9}, "Ge 4s": {"electrons_per_atom": 1.5, "centre_eV": -9.84, "lower_mark_eV": -11.2, "upper_mark_eV": -4.1}, "Ge 4p": {"electrons_per_atom": 3.5, "centre_eV": -4.2, "lower_mark_eV": -6.4, "upper_mark_eV": -1.2}}, "states_at_the_fermi_level_per_eV_per_atom": 0.46, "mean_states_per_eV_per_atom_in_ranges_from_the_fermi_level": {"−1.5 to 0 eV": 0.71, "−0.3 to 0 eV": 0.5, "0 to 0.3 eV": 0.5, "0 to 1.5 eV": 0.76}, "shares_at_the_fermi_level_percent": {"Mn 3d": 85, "Al 3p": 4, "Ge 4p": 3, "the rest": 8}, "states_at_the_fermi_level_per_eV_per_atom_of_its_element": {"Mn 3d": 0.53, "Al 3p": 0.15, "Ge 4s": 0.001, "Ge 4p": 0.1}}, "structure": {"cell": {"a": 3.797, "c": 7.263}, "sites": [["Mn", "1a", 0, 0, 0], ["Mn", "1d", 0.5, 0.5, 0.5], ["Mn", "4i", 0, 0.5, 0.2487], ["Al", "1b", 0, 0, 0.5], ["Ge", "1c", 0.5, 0.5, 0]], "relaxed_in": "r²SCAN", "starting_structure": "a calculated one from the Open Quantum Materials Database"}, "ground_state": {"method": "r²SCAN", "program": "our DFT code", "energy_above_hull_meV_per_atom": null, "magnetic_order": "ferrimagnetic", "kind_of_order_is_decided_in_this_method": null}, "notes_on_the_results": {"notes": ["Within 1.5 eV of the Fermi level the density of states, per eV and atom and averaged over about 0.1 eV, is highest (1.48) at the upper end of that range. Within 1.5 eV of the Fermi level it is lowest (0.44) at +0.05 eV.", "The remaining notes are on the crystal's structure and ground state.", "The crystal's relaxation moved far from the starting structure.", "An antiferromagnet with a longer period may be lower."]}, "run_times": {"this_property": ["Our DFT code, r²SCAN single point with density of states (8 atoms, 405 k-points, 2,601-point k-mesh for the density of states, spin-polarised): 71 s on 4 vCPUs (Intel Xeon)."]}}